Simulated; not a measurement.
{"material": "amorphous Zr₇₈P₂₂", "nominal_atomic_percent": {"P": 22.0, "Zr": 78.0}, "how_its_cells_were_made": "The learned potential PET-MAD-S 1.6 cooled 6 melts of about 100 atoms (starting temperature 2300 to 2600 K) at 26 to 28 K/ps, with its pressure corrected to DFT's, to 45% of their starting temperature, and then to 300 K in a few ps. VASP, in r²SCAN at one k-point, without spin, then relaxed each glass's atoms and volume at 0 K. So fast a quench leaves more disorder than a real glass has, and the composition may really crystallise or unmix.", "cells": 6, "density": {"method": "The volume that VASP's r²SCAN gave after the learned potential's quench.", "known_error": "Against 31 measured amorphous metals it was 3% high on average, and its root-mean-square error in a change was 9%.", "g_per_cm3": 6.25}, "resistivity": {"method": "Calculated by the Kubo–Greenwood formula, in r²SCAN without spin, by our plane-wave PAW DFT code, at 500 eV on a shifted 3×3×3 mesh. The formula's delta function is broadened to a half-width of 0.1 eV at 1/e of its height. The cells' conductivities are averaged over the axes and then over the cells. The structure is VASP's relaxed one, with no thermal motion, so the temperature enters only by the Fermi function. Spin–orbit coupling, localisation beyond the cell, and a real sample's impurities, voids and surfaces are left out.", "known_error": "It narrowly missed our bar on 93 measured amorphous metals with under 40% of Mn, Fe and Co. It was about 10% low on average, and the root-mean-square error of the logarithm was 26% (32% among films), against 53% for one constant. By a split made afterwards, the 71 that are based on transition metals give 21% against 28%, with 83% of clearly different pairs in the right order, where our bar is 85%. All ten that measure over 300 µΩ cm came out at 0.4 to 0.7 of that. Only one of the 93 held nitrogen, and none was a boride or phosphide of an early transition metal.", "numerical_tests": "In tests on other cells, a 4×4×4 mesh moved seven resistivities by −2 to +7%. In PBEsol, 200 atoms moved three glasses' by about 1%, and raised a better conductor's by 19%. Our own sum on VASP's matrix elements agreed within 3% in three cells, in r²SCAN and PBEsol.", "cautions": ["Some of these results are doubtful; see the notes after them."], "at_300_k_microohm_cm": 191.0, "its_standard_error_over_the_cells": 4.0, "by_cell_microohm_cm": {"1": 181.0, "2": 201.0, "3": 194.0, "4": 207.0, "5": 185.0, "6": 182.0}, "at_other_broadenings_microohm_cm": {"0.05 eV": 196.0, "0.2 eV": 182.0, "0.4 eV": 172.0}, "notes_on_the_results": {"cautions": ["In cells 2, 3, 4, 5 and 6, the program found no broadening at which the conductivity is level at 300 K.", "Among the checked alloys that were calculated at 100 to 200 µΩ cm, one constant did as well as this method (22%), so a small difference from another such alloy may not be real."]}}, "thermal_conductivity": {"method": "The electrons' part is from the same Kubo–Greenwood sums, in r²SCAN without spin, by our plane-wave PAW DFT code. The vibrations' part is by the harmonic theory of Allen and Feldman, in r²SCAN without spin, by our plane-wave PAW DFT code. That relaxed the atoms of cells 1 and 2 again, and found the force constants by perturbation theory, at 500 eV and Γ with the levels smeared by 0.2 eV. They were interpolated to 4×4×4 wavevectors, and the theory's delta function was given a standard deviation of 0.52 meV. The structure is frozen at every temperature. Anharmonicity and the long free paths of sound waves are left out.", "known_error": "It failed our check on 17 totals from laboratories, with a root-mean-square error of the logarithm of 44%, against 42% for a guess from one resistivity for all. Without one paper's three Fe–Sn films, whose values are indirect, those are 27 and 39%. By a split made afterwards, the seven non-magnetic ones, all bulk glasses of Zr or Pd, give 9 and 15%, but are too few to judge by. The electrons' part has the resistivity's error. In five non-magnetic glasses the vibrations' part was 0.4 to 0.8 of what the measured total leaves after the Wiedemann–Franz law. Only room temperature was compared.", "total_at_300_k_w_per_m_k": 4.44, "electrons_part_at_300_k_w_per_m_k": 3.9, "their_lorenz_number_v2_per_k2": 2.48e-08, "vibrations_part_at_300_k_w_per_m_k": 0.54, "total_by_temperature_w_per_m_k": {"100 K": 1.71, "150 K": 2.42, "200 K": 3.09, "250 K": 3.76, "300 K": 4.44, "400 K": 5.79, "500 K": 7.17, "600 K": 8.57}}, "thermopower": {"method": "The same Kubo–Greenwood sums, in r²SCAN without spin, by our plane-wave PAW DFT code.", "known_error": "It isn't converged in the mesh or the broadening, and halving or doubling that flipped its sign in about a third of 270 alloys. In three papers' nine glasses, eight of them based on Ca or Ga, its sign was right, and its root-mean-square error was 4 µV/K, against 6 for guessing zero. It didn't follow their changes with composition.", "at_300_k_microvolt_per_k": 1.5, "its_standard_error_over_the_cells": 1.0, "at_other_broadenings_microvolt_per_k": {"0.05 eV": 0.3, "0.2 eV": 1.5}}, "density_of_states": {"method": "Our sums over the same levels, in r²SCAN without spin, by our plane-wave PAW DFT code, each broadened by exp(−x²/s²) with s = 0.15 eV, and counting both spins.", "known_error": "It wasn't checked against measurements. A measured Sommerfeld coefficient is larger than the bare one, by the electrons' coupling to vibrations and spins.", "at_the_fermi_level_per_ev_and_atom": 0.84, "bare_sommerfeld_coefficient_mj_per_k2_and_mole_of_atoms": 2.0, "by_depth_below_the_fermi_level_per_ev_and_atom": {"0.5 eV": 1.07, "1 eV": 1.09, "1.5 eV": 1.01, "2 eV": 0.83, "2.5 eV": 0.33, "3 eV": 0.21, "3.5 eV": 0.49, "4 eV": 0.7, "4.5 eV": 0.57, "5 eV": 0.55, "5.5 eV": 0.25, "6 eV": 0.0, "6.5 eV": 0.0, "7 eV": 0.0, "7.5 eV": 0.0, "8 eV": 0.0}}, "thermodynamics": {"method": "Our harmonic sums over the modes of cells 1 and 2, in r²SCAN without spin, by our plane-wave PAW DFT code, at constant volume and with no part for electrons or spins.", "known_error": "They weren't checked against measurements. They leave out anharmonicity, expansion, the glass transition and the configurational entropy.", "heat_capacity_j_per_g_k": {"100 K": 0.198, "150 K": 0.25, "200 K": 0.276, "250 K": 0.29, "300 K": 0.299, "400 K": 0.308, "500 K": 0.312, "600 K": 0.314}, "vibrational_entropy_at_300_k_j_per_k_and_mole_of_atoms": 33.4, "zero_point_energy_mev_per_atom": 32.4}, "run_times": ["r²SCAN ground state and Kubo–Greenwood sums in our DFT code, 6 runs (100 atoms): 271 to 313 s each on 16 vCPUs (AMD EPYC).", "r²SCAN relaxation, perturbation theory and Allen–Feldman sums in our DFT code, 2 runs (100 atoms): 2,936 to 3,130 s each on 16 vCPUs (AMD EPYC)."]}